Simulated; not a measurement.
{"formula": "BaTeO3", "space_group": "P2_1", "property": "effective masses", "method": {"name": "r²SCAN without spin–orbit coupling or phonons, as the bare bands' conductivity masses, averaged over each edge's carriers at 300 K", "program": "The DFT code and BoltzTraP2 26.3.1"}, "notes": ["A carrier's mass is the harmonic mean over directions.", "The distance to the next band is the least at one k-point, among the states within 0.1 eV of the edge.", "A density-of-states mass gives the effective density of states at 300 K, and can lie under the conductivity mass where a band isn't parabolic.", "Spin–orbit coupling on its heavy atoms can change the masses markedly.", "Coordinates of k are in the reciprocal axes of the conventional cell.", "The remaining notes are on the crystal's structure and ground state.", "The gap in r²SCAN is typically 20 to 30% too narrow, by our tests."], "caution": "Some of these results are doubtful; see the notes after them.", "structure": {"cell": {"a": 9.607, "b": 6.196, "c": 12.447, "beta": 108.26}, "sites": [["Ba", "2a", 0.0057, 0.0025, 0.3658], ["Ba", "2a", 0.0181, 0.5337, 0.1185], ["Ba", "2a", 0.3044, 0.5, 0.4511], ["Te", "2a", 0.219, 0.0044, 0.6649], ["Te", "2a", 0.2793, 0.5933, 0.957], ["Te", "2a", 0.3268, 0.0354, 0.2577], ["O", "2a", 0.0355, 0.057, 0.6819], ["O", "2a", 0.1563, 0.3624, 0.9583], ["O", "2a", 0.1706, 0.7772, 0.5611], ["O", "2a", 0.1821, 0.2382, 0.2559], ["O", "2a", 0.1906, 0.7906, 0.0279], ["O", "2a", 0.1945, 0.2275, 0.5573], ["O", "2a", 0.1995, 0.6849, 0.8078], ["O", "2a", 0.228, 0.7968, 0.2902], ["O", "2a", 0.447, 0.1061, 0.4032]], "relaxed_in": "r²SCAN", "starting_structure": "a calculated one from the Alexandria database"}, "values": {"electron_mass_mₑ": 3.9, "electron_masses_by_direction_mₑ": {"along b": 2.2, "at 8° from a": 4.5, "at 8° from the normal to the ab plane": 9.7}, "electron_density_of_states_mass_mₑ": 5.3, "effective_density_of_conduction_states_at_300_K_per_cm3": 3.1e+20, "conduction_bottom_at": "near k = (0.48, 0.44, −0.49)", "distance_to_the_next_conduction_band_eV": 0.0, "hole_mass_mₑ": 11, "hole_masses_by_direction_mₑ": {"along b": 6.9, "at 2° from a": 11, "at 2° from the normal to the ab plane": 22}, "hole_density_of_states_mass_mₑ": 7.7, "effective_density_of_valence_states_at_300_K_per_cm3": 5.3e+20, "valence_top_at": "zone-boundary point k = (0, 0, 0.5)", "distance_to_the_next_valence_band_eV": 0.03}, "ground_state": {"method": "r²SCAN", "program": "dft", "energy_above_hull_meV_per_atom": 21, "magnetic_order": "none"}, "notes_on_the_results": {"notes": ["The remaining notes are on the crystal's structure and ground state.", "The crystal lies 21 meV per atom above another structure of this formula, a measured one (COD 1524714) in space group P2_1/m."], "on_the_method": {"known_error": "We have no test on bands as narrow as its electrons' and holes', whose masses depend strongly on the functional, and whose real carriers often hop as small polarons."}}, "run_times": {"this_property": ["r²SCAN single point with band energies, 5 runs (30 atoms, 18 k-points): from 44 s (bands at 28 k-points) to 4.8 min (bands at 198 k-points) on 16 vCPUs, summing to 12 min.", "r²SCAN single point with band energies (30 atoms, 18 k-points, bands at 2 k-points): 59 s on 4 vCPUs (Intel Xeon).", "BoltzTraP2, band interpolation and Boltzmann transport (30 atoms, 13 bands, 351 irreducible k-points): 4 s on 4 vCPUs (Intel Xeon).", "Together these used 3.2 vCPU-hours."]}}